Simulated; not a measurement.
{"material": "A free film of monoclinic (P2₁/c) Hf0.5Zr0.5O2 with (010) faces, 2 layers of cations thick, at its crystal's own lattice, bare", "series": ["A free film of Hf0.5Zr0.5O2 with faces that come from the fluorite cube's {100}, 2 layers of cations thick, at its crystal's own lattice, bare. What changes is the phase and its face.", "A free film of monoclinic (P2₁/c) Hf0.5Zr0.5O2 with (010) faces, at its crystal's own lattice, bare. What changes is the thickness.", "A free film of a compound in the phase monoclinic (P2₁/c) with (010) faces, 2 layers of cations thick, at its crystal's own lattice, bare. What changes is the compound."], "method": "Plane-wave PAW DFT in VASP 6.6.1, with static nuclei and a 600 eV cutoff, on a neutral periodic film of Zr2Hf2O8 with 14 Å of vacuum and a dipole correction. It was cut from the crystal's r²SCAN+rVV10 structure (indexed on a cell of 5.107, 5.209 and 5.268 Å at 90.0°, 99.2° and 90.0°), with a face of 5.107 × 5.268 Å at 80.8°. Hf and Zr fill alternate planes, which cross the film. Energies are on a 2×2 k-mesh that is shifted off Γ. Levels are on a 2×2 one with Γ, which can miss a band's edge, and so are HSE06's energies, as differences from r²SCAN+rVV10's. One-shot HSE06 is HSE06's energy and levels on r²SCAN+rVV10's orbitals, without self-consistency. There is no vibrational energy, substrate or electrode. The learned potential PET-MAD, with an electrostatic term of ours, relaxed 391 arrangements of a face on 1 cut between the layers of cations, with the inside held, and then 32 whole films. It also relaxed 15 starts made from the forms that like films take at another thickness or strain, in a smaller cell or in a like compound, or from its own with Hf and Zr exchanged. With steps from PET-MAD, r²SCAN+rVV10 relaxed 4 structures, and this is the lowest that keeps the phase. The others ended +0.12, -0.44 and -4.27 eV from it. No larger cell was searched, and no other phase unless this film or a like one fell into it. Every atom was free, with no symmetry. The other functionals' values are single points on that structure and on its crystal's. By our own marks, a film keeps its phase if at most a twentieth of its middle layers' bonds break, as few are new, and as vectors they lie within 0.42 Å of the crystal's on average. A bond that moves by over 1.2 Å counts as broken.", "known_errors": ["r²SCAN+rVV10's bare surface energies, as means over Wulff shapes, against 17 measured on oxides, nearly all by calorimetry on powders: 28% off on average (our mark is 25%), and 7 are too large in size; the changes between them are 79% off (mark 50%), and 37 of 49 go the right way. This missed our marks. The measurements disagree too: monoclinic ZrO2 has 3.45 J/m² by its heat of solution (Radha et al., 2009), and 1.93 by that of adsorbing water (Drazin and Castro, 2015).", "r²SCAN+rVV10's shifts of the outer atoms, against 18 from diffraction on TiO2, Al2O3, MgO and ZnO: 64% off on average (our mark is 40%), and 12 are too large in size; 16 of 18 have the right sign. This missed our marks.", "The crystals' ionisation energies in HSE06, one-shot or self-consistent, against 9 from photoemission on oxides and GaN: 7% off on average (our mark is 10%), and 3 are too large in size; the changes between them are 71% off (mark 50%), and 24 of 27 go the right way. This missed our marks.", "A search with twice the effort, from another seed, found a lower form, by over 0.02 J/m², in 0 of 40 bare films that keep their phase. The largest gain was 0.00 J/m², or 0% of their mean surface energy.", "The records give the forms so found, but a film with no such start may have missed as much.", "In PBEsol, Quantum ESPRESSO's energies for each area differ from VASP's by 1.1% on average, in 82 of our bare films.", "On average over the 306 of our bare Hf0.5Zr0.5O2 films that had both, one-shot HSE06 differs from self-consistent HSE06 by 0.2% in the energy for each area, +0.05 eV (+0.6%) in the ionisation energy and +0.13 eV (+2.4%) in the gap."], "doubts": ["Some of these results are doubtful; see the notes after them."], "thickness_at_the_crystal's_density_nm": 0.52, "r²SCAN+rVV10_phase": "Of the 14 bonds that its middle has as cut, it has broken 0, and it has made 0 new. As vectors they lie 0.37 Å from the crystal's. The coordination there is 4.9. So it keeps its phase. It is only metastable, as another film that was found lies 4.27 eV a cell (1067 meV per cation) lower in r²SCAN+rVV10, at the same lattice. Of the 14 bonds that that one's middle has as cut, it has broken 4, and it has made 2 new. As vectors they lie 0.94 Å from the crystal's. The coordination there is 4.8. So it has left its phase, as it was cut.", "energies": {"about": "The film's energy over that of its crystal, for the area of its two faces, so it's their mean.", "surface_energy_J_per_m2": {"r²SCAN+rVV10": 2.419, "r²SCAN": 2.192, "PBEsol": 2.071, "LDA": 2.337, "one-shot HSE06": 2.055, "HSE06": 2.051, "spread_as_percent_of_the_main_value": 15}, "the_compound's_usual_phase": "monoclinic (P2₁/c)", "the_film's_energy_over_that_phase's_crystal_meV_per_cation": {"r²SCAN+rVV10": 2005.5, "r²SCAN": 1816.7, "PBEsol": 1716.7, "LDA": 1936.9, "one-shot HSE06": 1703.4, "HSE06": 1700.2}}, "r²SCAN+rVV10_stress": {"about": "The film's stress beyond its crystal's, as the mean of its two faces. It's positive where a face would shrink, and x is along the cell's first axis.", "surface_stress_N_per_m": {"xx": 0.49, "yy": 0.62, "xy": -1.31}}, "levels_eV": {"the_top's_vacuum_over_the_bottom's": {"r²SCAN+rVV10": 0.25, "r²SCAN": 0.25, "PBEsol": 0.26, "LDA": 0.27, "HSE06": 0.24}, "about_the_edges": "Against the vacuum beside each face. The film's own edges are its last filled and first empty levels, wherever in the film they lie. The crystal's edges are those of the bulk, placed by the mean potential at the middle layers' cations, so they leave out surface states and confinement.", "the_film's_own_edges": {"r²SCAN+rVV10": {"top": {"ionisation_energy": 7.53, "electron_affinity": 3.89}, "bottom": {"ionisation_energy": 7.27, "electron_affinity": 3.63}, "gap": 3.64}, "one-shot HSE06": {"top": {"ionisation_energy": 8.31, "electron_affinity": 3.53}, "bottom": {"ionisation_energy": 8.06, "electron_affinity": 3.28}, "gap": 4.78}, "HSE06": {"top": {"ionisation_energy": 8.28, "electron_affinity": 3.59}, "bottom": {"ionisation_energy": 8.04, "electron_affinity": 3.36}, "gap": 4.69}}, "the_crystal's_edges": {"r²SCAN+rVV10": {"top": {"ionisation_energy": 7.71, "electron_affinity": 3.44}, "bottom": {"ionisation_energy": 7.46, "electron_affinity": 3.19}, "gap": 4.27}, "one-shot HSE06": {"top": {"ionisation_energy": 8.45, "electron_affinity": 3.01}, "bottom": {"ionisation_energy": 8.2, "electron_affinity": 2.76}, "gap": 5.45}, "HSE06": {"top": {"ionisation_energy": 8.45, "electron_affinity": 3.1}, "bottom": {"ionisation_energy": 8.22, "electron_affinity": 2.87}, "gap": 5.35}}}, "r²SCAN+rVV10_structure": {"about": "Coordinations are Hoppe's effective ones, with their weighted bond lengths. An anion's charge is Bader's, with its hydrogens'. A face's anions are those down to 1.2 Å under its outer layer of cations.", "space_group_within_0.05_A": "P1", "its_cut_leaves_two_like_faces": true, "the_crystal": {"coordination": 6.7, "bond_A": 2.134, "bader_charge_e": 2.66, "anions": ["4 O on 3 cations at 2.09 Å, -1.31 e", "4 O on 4 cations at 2.20 Å, -1.36 e"]}, "layers_of_cations_from_the_top": {"coordination": [5.0, 4.8], "bond_A": [2.074, 2.037], "bader_charge_e": [2.58, 2.55]}, "spacings_between_them_A": [2.584], "their_changes_from_the_crystal's_percent": [-0.8], "each_face's_anions_and_any_foreign_ones_inside": {"top": ["2 O on 2 cations at 2.02 Å, -1.26 e", "2 O on 3 cations at 2.14 Å, -1.33 e"], "bottom": ["2 O on 2 cations at 1.98 Å, -1.21 e", "1 O on 3 cations at 2.14 Å, -1.35 e"]}, "cell_A": [[5.107, 0.0, 0.0], [0.842, 5.201, 0.0], [0.0, 0.0, 18.8]], "fractional_positions": {"O": "0.0422 0.1047 0.6272; 0.5568 0.5293 0.6264; 0.4599 0.0145 0.5266; 0.9520 0.8452 0.5142; 0.4224 0.5177 0.5039; 0.9150 0.3756 0.4673; 0.5774 0.0408 0.3888; 0.4234 0.5817 0.3728", "Hf": "0.2570 0.7920 0.5836; 0.6582 0.7365 0.4492", "Zr": "0.7479 0.2469 0.5627; 0.3006 0.3128 0.4222"}}, "notes_on_the_results": {"doubts": ["Any faces with which it leaves its phase are passed over, so its faces needn't be those that it has at other thicknesses.", "No barrier towards the lower film was calculated, so this one may only rest on a shoulder on the way there."]}, "run_times": ["a crystal's r²SCAN+rVV10 relaxation in VASP, with steps from PET-MAD, 5 runs (12 to 24 atoms): 246 to 776 s each on 16 vCPUs (AMD EPYC, Intel Xeon).", "a search of the faces with the learned potential PET-MAD, 2 runs (12 atoms): 131 to 233 s each on 16 vCPUs (AMD EPYC, Intel Xeon).", "a film's r²SCAN+rVV10 relaxation in VASP, with steps from PET-MAD, 4 runs (12 atoms): 134 to 555 s each on 8 vCPUs (AMD EPYC, Intel Xeon).", "relaxations with the learned potential PET-MAD, 3 runs (12 atoms): 23 to 32 s each on 8 vCPUs (AMD EPYC).", "a film's single points in VASP, in r²SCAN+rVV10, r²SCAN, PBEsol and the LDA, with Bader's charges by critic2 (12 atoms): 247 s on 8 vCPUs (AMD EPYC).", "a film's one-shot HSE06 single point in VASP, after one in r²SCAN+rVV10 (12 atoms): 75 s on 16 vCPUs (AMD EPYC).", "a film's HSE06 single point in VASP, after one in r²SCAN+rVV10 (12 atoms): 291 s on 16 vCPUs (AMD EPYC).", "a crystal's single points in VASP, in r²SCAN+rVV10, r²SCAN, PBEsol and the LDA, with Bader's charges by critic2 (12 atoms): 145 s on 8 vCPUs (Intel Xeon).", "a crystal's one-shot HSE06 single point in VASP, after one in r²SCAN+rVV10, 2 runs (12 atoms): 94 to 210 s each on 8 vCPUs (AMD EPYC, Intel Xeon).", "a crystal's HSE06 single point in VASP, after one in r²SCAN+rVV10 (12 atoms): 1,157 s on 16 vCPUs (AMD EPYC).", "a crystal's single points in VASP, in r²SCAN+rVV10, r²SCAN, PBEsol and the LDA, with Bader's charges by critic2 (12 atoms): 322 s on 16 vCPUs (AMD EPYC).", "a crystal's HSE06 single point in VASP, after one in r²SCAN+rVV10 (12 atoms): 929 s on 32 vCPUs (AMD EPYC)."]}